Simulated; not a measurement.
{"formula": "C10H14CuN2O6Se", "space_group": "P-1", "property": "refractive index and optical absorption", "method": {"name": "r²SCAN+rVV10 by independent particles, moved to HSE06's gap, without excitons, local fields, phonons or spin–orbit coupling", "program": "dft", "known_error": "We have no test on magnets, and in our tests on 54 other crystals with direct gaps over 1.2 eV, it missed the refractive index measured below the gap by 3% on average."}, "notes": ["In a magnet one shift for all transitions is crude, and those within an ion's own shell, which colour many such crystals, are missing. Local fields, which are strong in a molecule or a molecular ion, would lower the index most along its bonds, and can halve the birefringence, though they hardly changed a carbonate's.", "The onsets share the error of HSE06's gap. In our tests on nine magnetic oxides of copper, HSE06's gap was always wider than the measured one, by 1.4 eV on average.", "Coordinates of k are in the reciprocal axes of the conventional cell.", "The remaining notes are on the crystal's structure and ground state.", "r²SCAN binds monovalent Cu in oxides too weakly against divalent Cu and the metal, by about 0.1 eV for each Cu atom in our test against measurement. So it makes Cu₂O unstable against CuO and Cu, though the real one is stable.", "Without a U, the gap in r²SCAN+rVV10 of a compound with moments on an open d shell can be several times too narrow.", "r²SCAN+rVV10 can choose the wrong magnetic order, or give one to a crystal that really has none."], "caution": "Some of these results are doubtful; see the notes after them.", "structure": {"cell": {"a": 7.731, "b": 8.586, "c": 10.277, "alpha": 72.36, "beta": 88.59, "gamma": 76.33}, "sites": [["N", "2i", 0.0507, 0.1885, 0.0615], ["N", "2i", 0.2884, 0.9116, 0.1712], ["H", "2i", 0.0383, 0.5882, 0.3246], ["H", "2i", 0.1406, 0.6207, 0.9045], ["H", "2i", 0.1866, 0.1387, 0.7591], ["H", "2i", 0.2054, 0.4627, 0.1548], ["H", "2i", 0.3027, 0.0042, 0.5573], ["H", "2i", 0.3398, 0.2673, 0.3283], ["H", "2i", 0.3323, 0.4525, 0.4813], ["H", "2i", 0.3608, 0.9061, 0.848], ["H", "2i", 0.3819, 0.1562, 0.5564], ["H", "2i", 0.3875, 0.4415, 0.7709], ["H", "2i", 0.4127, 0.7386, 0.3477], ["H", "2i", 0.4469, 0.0995, 0.3127], ["H", "2i", 0.4168, 0.3523, 0.0305], ["H", "2i", 0.5189, 0.3713, 0.4346], ["Cu", "2i", 0.1232, 0.0659, 0.2578], ["C", "2i", 0.0139, 0.6519, 0.2158], ["C", "2i", 0.0719, 0.6665, 0.9838], ["C", "2i", 0.1074, 0.5818, 0.1221], ["C", "2i", 0.1111, 0.1953, 0.8307], ["C", "2i", 0.1413, 0.1188, 0.9711], ["C", "2i", 0.273, 0.9604, 0.0334], ["C", "2i", 0.3767, 0.8661, 0.9585], ["C", "2i", 0.4074, 0.7707, 0.2374], ["C", "2i", 0.4829, 0.3291, 0.8305], ["C", "2i", 0.5006, 0.7199, 0.0279], ["O", "2i", 0.0832, 0.7931, 0.6916], ["O", "2i", 0.1933, 0.927, 0.4463], ["O", "2i", 0.2645, 0.5983, 0.5609], ["O", "2i", 0.3442, 0.1944, 0.2705], ["O", "2i", 0.3629, 0.0491, 0.6158], ["O", "2i", 0.3943, 0.3613, 0.4445], ["Se", "2i", 0.0927, 0.7682, 0.5329]], "relaxed_in": "r²SCAN+rVV10", "starting_structure": "a measured one from the Crystallography Open Database"}, "values": {"refractive_index_at_long_wavelengths": 1.78, "electronic_permittivity": 3.17, "refractive_index_at_589_nm": 1.83, "refractive_index_at_589_nm_by_polarisation": {"at 31° from a": 1.57, "at 11° from c": 1.89, "at 47° from b": 2.0}, "birefringence_at_long_wavelengths": 0.381, "birefringence_at_589_nm": 0.431, "abbe_number": 23, "onset_of_direct_absorption_at_1_per_μm_eV": 3.46, "onset_above_band_gap_eV": 0.01, "onset_of_direct_absorption_at_10_per_μm_eV": 4.64, "direct_absorption_at_589_nm_per_μm": 0, "efficiency_of_an_ideal_solar_cell_0.5_μm_thick_by_direct_absorption_percent": 0.4}, "ground_state": {"method": "r²SCAN+rVV10", "program": "dft", "energy_above_hull_meV_per_atom": 225, "magnetic_order": "antiferromagnetic"}, "notes_on_the_results": {"notes": ["Every transition is moved up by 1.56 eV, which makes the least direct gap 3.46 eV, as in HSE06. That is also its band gap, to within 0.02 eV.", "The transition across r²SCAN+rVV10's least direct gap, at the zone-boundary point k = (0, 0, 0.5), is weak: its Kane energy 2|p|²/m is 0.02 eV, as a mean over polarisations. The first transition at that point whose mean Kane energy is 1 eV or more lies 1.42 eV higher.", "Some polarisation reaches 1 per μm at 3.46 eV, but from 3.53 to 3.71 eV none does, and only at 4.18 eV do they all. The first polarisation lies at 27° from c and the last at 48° from b, 45° apart. In between, the strongest absorption falls back to 0.02 per μm, at 3.56 eV.", "Up to 10 eV, the mean ε₂, smoothed by 0.1 eV, has peaks of 3.8 at 5.0 eV, 2.1 at 6.1 eV, 2.7 at 7.0 eV and 1.7 at 8.9 eV.", "A weaker band lies below the main absorption, and the onset at 1 per μm may be either's.", "The remaining notes are on the crystal's structure and ground state.", "Its volume ends 7% smaller than in the measured structure from which it began. The calculation leaves out thermal and zero-point expansion."]}, "run_times": {"this_property": ["HSE06 single point with band energies (68 atoms, 12 k-points, bands at 7 k-points, spin-polarised): 2.8 min on 32 vCPUs (Intel Xeon).", "r²SCAN+rVV10 single point with independent-particle optics (68 atoms, 72 k-points, 36-point k-mesh for the optics, 293 bands, k·p interpolation between the k-points, spin-polarised): 12 min on 16 vCPUs (Intel Xeon).", "r²SCAN+rVV10 single point with independent-particle optics (68 atoms, 72 k-points, 1 k-point for the optics, 87 empty bands, spin-polarised): 10 min on 16 vCPUs (Intel Xeon).", "Together these used 7.6 vCPU-hours."]}}